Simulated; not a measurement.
{"material": "amorphous SiO₂/largely crystalline HfO₂ with an oxide layer of 75% Sn and 25% Ce", "family": "dipole layers between amorphous silica and largely crystalline hafnia", "design": {"dopant": "Sn", "codopant": "Ce", "share": 25}, "added_cations_1e14_per_cm2": {"Ce": 1.81, "Sn": 5.44}, "method": "Learned potentials made this structure. NEP89 quenched the two films, and PET-MAD relaxed them, and then, with every mass set to 25 u, melted the middle of the stack at 5000 K, held it at 3200 K for 4.5 ps, cooled it to 1400 K in 9 ps and then to 100 K, and relaxed it. r²SCAN at 500 eV (PAW, Γ point, dipole correction) then relaxed it for up to 12 steps, towards 0.12 eV/Å. Atoms tagged 0 stayed where the potentials put them, and those tagged 2 moved as one body. The undoped stacks' and crystalline oxides' values were calculated beforehand in the DFT code, with the same PAW files. A threshold shift is the vacuum step of a blank, which is the same stack with a layer of HfO₂, less this stack's.", "check_against_measurements": "This method missed its check: for six elements, differences between mean shifts were 0.32 V off, where 0.25 was allowed and predicting no change gives 0.44. That supports a large change's direction, and not its size. The other quantities are unchecked. No measured shift was compared for Ce. No measured shift was compared for Sn.", "limits": "There is no silicon channel, gate metal or fixed charge, and the layer was put at the interface by hand. The potentials have no explicit long-range electrostatics. PET-MAD's energies favour large dipoles more than r²SCAN's do, so it probably exaggerates differences between layers. The slab's free faces can set its gap. The melt's height is fixed by an assumed volume for each oxide, which the added thickness mostly repeats.", "note": "This is one small glass. Its step scatters from glass to glass by 0.6 to 1.2 V, depending on the layer, so only the mean of many is a prediction. A state's shares are as the DFT code divides it among the atoms, and another division would give other shares.", "zero_of_the_shifts": "The blank only adds HfO₂ to HfO₂, which should shift nothing, yet its vacuum step lies 0.26 ± 0.05 V from that of the stack with no layer, for an unknown cause. So the zero of these shifts is unsure by about that much, and those from the blank were mostly more negative than the measured ones. This layer's mean shift is negative from the blank and positive from the stack with no layer, so the calculation doesn't show which way it moves a threshold.", "threshold_shift_of_all_cells_V": {"mean": -0.17, "standard_error": 0.061, "cells": 120, "mean_from_the_stack_with_no_layer": 0.108}, "r2SCAN": {"vacuum_step_hafnia_less_silica_eV": -0.703, "slab_gap_eV": 0.517, "highest_filled_state_shares": {"O": 0.94, "Si": 0.0, "Hf": 0.06, "Sn": 0.0, "Ce": 0.0}, "lowest_empty_state_shares": {"O": 0.03, "Si": 0.0, "Hf": 0.0, "Sn": 0.0, "Ce": 0.96}, "threshold_shift_V": -1.202, "largest_force_left_eV_per_angstrom": 0.059, "dopants": {"Ce": {"effective_coordination_number": 5.4, "oxygen_bond_angstrom": 2.263, "share_of_its_oxygens_on_Si": 0.42, "share_of_its_oxygens_on_Hf": 0.25}, "Sn": {"effective_coordination_number": 4.7, "oxygen_bond_angstrom": 2.011, "share_of_its_oxygens_on_Si": 0.43, "share_of_its_oxygens_on_Hf": 0.3}}, "Si_O_Si_bridges": 40, "oxygens_on_one_Si": 16, "O_O_bonds": 0}, "structure_from_the_learned_potentials": {"cell_angstrom": [10.5, 10.5, 30.0], "elements": "O O O O O Si O Si O O O O Si O Si O Si O Si O O O O Si O Si Si Si O Si O O O Si O Si Si O Si Si O O Si O O Si O Si O O O O O O O Si Si O O O O Si O O O O O O Si O O Si O Hf O O O O Hf Hf O O Hf O O Hf O O Hf O Hf O O O O O Hf O Hf O O O O O O O Hf O O O Hf Hf Hf O O Hf O Hf Hf O O O Hf Hf Hf O O O O O O Hf Hf Hf O O Hf O O O O O O Hf Sn O O O O Sn O O O Sn Ce Ce Sn O O Sn O O Sn O O O O O", "tags": "000101110101011001100000000101101110000000101101110011000101111110111101122221211211221121212222121122221221211221121212221111222112111211111212111111111111111111111111", "positions_angstrom": [[1.98, 3.914, 8.217], [7.871, 2.614, 8.334], [5.545, 5.747, 6.838], [5.061, 8.302, 10.76], [4.013, 0.08, 6.258], [0.212, 3.465, 13.61], [5.774, 5.123, 10.696], [2.003, 4.86, 11.481], [9.98, 6.447, 5.457], [3.293, 4.126, 10.832], [4.756, 4.007, 8.606], [4.714, 10.461, 12.451], [0.583, 4.335, 8.946], [7.185, 9.62, 10.227], [4.064, 9.163, 11.763], [0.914, 9.46, 9.196], [7.845, 2.907, 6.719], [0.977, 1.008, 10.738], [1.942, 0.037, 9.821], [8.814, 4.104, 6.198], [8.344, 1.584, 5.884], [6.611, 7.559, 8.516], [1.002, 4.284, 5.803], [5.262, 9.753, 6.874], [1.362, 9.98, 6.682], [8.335, 0.04, 6.406], [10.143, 5.045, 6.297], [10.06, 1.14, 11.553], [5.351, 8.254, 6.251], [3.488, 1.531, 16.241], [7.026, 3.655, 12.447], [2.798, 0.661, 8.51], [1.541, 4.02, 12.8], [7.68, 10.064, 11.732], [5.853, 8.936, 15.327], [9.176, 7.733, 6.095], [5.084, 4.227, 7.037], [10.095, 8.07, 7.392], [2.203, 3.553, 6.628], [0.196, 9.522, 7.747], [6.27, 3.27, 6.469], [4.989, 9.603, 8.461], [6.147, 2.326, 12.155], [9.394, 0.018, 7.661], [8.822, 1.798, 10.703], [4.759, 3.96, 10.197], [2.123, 1.965, 6.323], [0.023, 8.9, 17.541], [7.023, 0.985, 12.272], [5.371, 2.534, 10.748], [6.756, 10.362, 6.746], [8.835, 9.25, 5.477], [1.356, 8.683, 16.686], [3.849, 8.194, 13.064], [10.26, 2.956, 9.119], [2.582, 0.539, 6.911], [6.294, 7.138, 6.968], [2.861, 9.71, 10.846], [7.734, 7.048, 6.287], [4.431, 5.539, 13.661], [8.289, 4.38, 10.278], [7.233, 4.904, 11.406], [7.536, 6.243, 12.219], [2.298, 6.367, 11.905], [9.528, 4.585, 13.544], [10.331, 5.324, 7.899], [9.309, 10.216, 11.867], [0.824, 4.97, 10.382], [8.744, 2.963, 9.622], [3.532, 2.243, 19.136], [3.7, 4.014, 6.22], [5.985, 8.76, 9.488], [0.683, 7.0, 14.298], [1.828, 7.266, 23.016], [5.326, 0.583, 24.543], [0.078, 0.897, 22.717], [5.325, 3.39, 24.481], [3.274, 7.64, 18.839], [8.829, 2.016, 23.011], [5.233, 1.029, 19.178], [1.801, 10.042, 20.593], [1.826, 0.584, 24.538], [3.629, 3.702, 20.463], [3.29, 2.965, 15.499], [5.33, 8.643, 24.489], [5.329, 7.267, 23.02], [0.189, 5.028, 18.832], [3.594, 10.198, 18.735], [3.579, 9.932, 24.115], [1.777, 7.5, 20.893], [0.08, 9.934, 24.113], [5.456, 7.476, 17.409], [3.578, 0.898, 22.723], [8.829, 5.831, 24.541], [5.324, 5.83, 24.543], [7.082, 8.675, 22.538], [1.823, 1.035, 19.08], [0.078, 6.15, 22.721], [0.04, 3.51, 20.441], [5.328, 10.058, 20.644], [1.827, 5.83, 24.536], [3.578, 6.15, 22.721], [1.824, 3.39, 24.476], [7.078, 6.151, 22.728], [3.793, 0.247, 15.241], [3.572, 3.42, 22.526], [0.076, 4.679, 24.105], [5.34, 7.505, 20.671], [0.078, 8.67, 22.535], [8.835, 2.374, 20.878], [10.388, 3.608, 17.006], [3.574, 4.68, 24.107], [5.327, 2.016, 23.014], [8.778, 10.028, 20.562], [2.168, 1.179, 17.053], [7.079, 9.933, 24.119], [5.402, 2.239, 20.892], [1.827, 2.015, 23.007], [7.121, 9.032, 20.342], [1.831, 8.641, 24.485], [8.827, 3.392, 24.48], [0.073, 3.421, 22.522], [1.841, 6.198, 19.364], [5.336, 6.244, 19.074], [10.461, 9.031, 20.469], [7.566, 7.734, 18.785], [7.076, 3.424, 22.528], [7.078, 0.901, 22.729], [8.83, 8.642, 24.493], [1.849, 4.764, 20.746], [0.224, 10.139, 18.591], [7.076, 4.681, 24.112], [7.139, 3.598, 20.368], [3.541, 8.948, 20.406], [8.862, 4.814, 20.594], [8.833, 0.584, 24.54], [8.89, 6.19, 19.164], [1.697, 2.208, 20.89], [7.112, 5.194, 18.825], [8.936, 7.452, 20.851], [9.118, 8.859, 16.734], [3.587, 8.674, 22.533], [3.312, 7.024, 15.595], [8.829, 7.27, 23.021], [6.855, 2.381, 16.691], [9.635, 5.488, 16.681], [10.303, 2.065, 12.865], [0.584, 3.319, 15.172], [7.021, 0.965, 15.307], [7.109, 8.662, 16.986], [0.042, 7.668, 18.751], [5.38, 4.745, 20.597], [5.153, 2.276, 13.465], [4.739, 3.88, 14.612], [6.223, 7.236, 13.622], [3.525, 8.688, 16.764], [5.579, 0.174, 14.231], [4.925, 1.592, 17.07], [6.725, 2.426, 18.715], [2.584, 6.761, 13.794], [6.221, 4.063, 15.84], [3.563, 5.158, 18.878], [9.533, 6.117, 14.819], [0.443, 2.52, 18.671], [8.762, 2.721, 16.851], [6.618, 10.074, 18.403], [7.097, 9.073, 12.874], [7.77, 6.989, 15.055]]}, "structure_after_r2SCAN": {"cell_angstrom": [10.5, 10.5, 30.0], "elements": "O O O O O Si O Si O O O O Si O Si O Si O Si O O O O Si O Si Si Si O Si O O O Si O Si Si O Si Si O O Si O O Si O Si O O O O O O O Si Si O O O O Si O O O O O O Si O O Si O Hf O O O O Hf Hf O O Hf O O Hf O O Hf O Hf O O O O O Hf O Hf O O O O O O O Hf O O O Hf Hf Hf O O Hf O Hf Hf O O O Hf Hf Hf O O O O O O Hf Hf Hf O O Hf O O O O O O Hf Sn O O O O Sn O O O Sn Ce Ce Sn O O Sn O O Sn O O O O O", "tags": "000101110101011001100000000101101110000000101101110011000101111110111101122221211211221121212222121122221221211221121212221111222112111211111212111111111111111111111111", "positions_angstrom": [[1.98, 3.914, 8.217], [7.871, 2.614, 8.334], [5.545, 5.747, 6.838], [5.049, 8.2, 10.694], [4.013, 0.08, 6.258], [0.308, 3.344, 13.606], [5.79, 5.059, 10.722], [2.067, 4.752, 11.447], [9.98, 6.447, 5.457], [3.322, 3.966, 10.807], [4.756, 4.007, 8.606], [4.827, 10.34, 12.343], [0.583, 4.335, 8.946], [7.202, 9.552, 10.202], [4.093, 9.072, 11.719], [0.914, 9.46, 9.196], [7.845, 2.907, 6.719], [1.018, 0.991, 10.734], [1.969, 0.009, 9.822], [8.814, 4.104, 6.198], [8.344, 1.584, 5.884], [6.611, 7.559, 8.516], [1.002, 4.284, 5.803], [5.262, 9.753, 6.874], [1.362, 9.98, 6.682], [8.335, 0.04, 6.406], [10.143, 5.045, 6.297], [10.088, 1.084, 11.527], [5.351, 8.254, 6.251], [3.764, 1.175, 16.14], [7.109, 3.558, 12.417], [2.798, 0.661, 8.51], [1.589, 3.927, 12.757], [7.734, 9.972, 11.691], [6.035, 8.677, 15.265], [9.176, 7.733, 6.095], [5.084, 4.227, 7.037], [10.095, 8.07, 7.392], [2.203, 3.553, 6.628], [0.196, 9.522, 7.747], [6.27, 3.27, 6.469], [4.989, 9.603, 8.461], [6.214, 2.236, 12.122], [9.394, 0.018, 7.661], [8.858, 1.759, 10.682], [4.8, 3.884, 10.191], [2.123, 1.965, 6.323], [0.405, 8.399, 17.403], [7.095, 0.896, 12.205], [5.464, 2.468, 10.699], [6.756, 10.362, 6.746], [8.835, 9.25, 5.477], [1.76, 8.275, 16.567], [3.92, 8.094, 13.036], [10.26, 2.956, 9.119], [2.582, 0.539, 6.911], [6.294, 7.138, 6.968], [2.869, 9.643, 10.838], [7.734, 7.048, 6.287], [4.641, 5.281, 13.558], [8.316, 4.363, 10.266], [7.254, 4.827, 11.404], [7.568, 6.157, 12.246], [2.463, 6.238, 11.878], [9.622, 4.458, 13.687], [10.331, 5.324, 7.899], [9.36, 10.135, 11.8], [0.87, 4.951, 10.382], [8.754, 2.938, 9.619], [3.87, 1.701, 19.011], [3.7, 4.014, 6.22], [5.977, 8.736, 9.47], [0.815, 6.797, 14.277], [2.185, 6.696, 22.855], [5.682, 0.012, 24.383], [0.434, 0.326, 22.557], [5.681, 2.82, 24.321], [3.637, 7.134, 18.678], [9.185, 1.445, 22.85], [5.588, 0.513, 19.025], [2.14, 9.497, 20.419], [2.182, 0.013, 24.378], [3.993, 3.176, 20.316], [3.53, 2.699, 15.6], [5.686, 8.073, 24.329], [5.686, 6.697, 22.86], [0.582, 4.519, 18.666], [3.94, 9.687, 18.591], [3.935, 9.361, 23.954], [2.159, 6.956, 20.743], [0.436, 9.363, 23.953], [5.788, 6.958, 17.218], [3.934, 0.327, 22.563], [9.185, 5.26, 24.38], [5.68, 5.259, 24.383], [7.438, 8.105, 22.378], [2.119, 0.531, 18.943], [0.434, 5.579, 22.561], [0.382, 2.988, 20.297], [5.678, 9.53, 20.486], [2.183, 5.259, 24.376], [3.934, 5.58, 22.56], [2.181, 2.82, 24.316], [7.434, 5.58, 22.568], [4.019, -0.026, 15.044], [3.928, 2.849, 22.366], [0.432, 4.109, 23.945], [5.707, 6.968, 20.493], [0.434, 8.1, 22.375], [9.186, 1.846, 20.719], [10.649, 3.218, 16.934], [3.93, 4.11, 23.947], [5.683, 1.445, 22.854], [9.1, 9.488, 20.428], [2.479, 0.691, 16.938], [7.436, 9.363, 23.959], [5.765, 1.708, 20.731], [2.183, 1.444, 22.847], [7.457, 8.48, 20.205], [2.188, 8.071, 24.324], [9.183, 2.821, 24.319], [0.429, 2.851, 22.362], [2.217, 5.669, 19.217], [5.678, 5.705, 18.898], [10.782, 8.495, 20.332], [7.935, 7.232, 18.605], [7.432, 2.854, 22.368], [7.434, 0.33, 22.569], [9.186, 8.072, 24.332], [2.214, 4.233, 20.591], [0.505, 9.644, 18.448], [7.432, 4.11, 23.952], [7.498, 3.078, 20.22], [3.883, 8.416, 20.27], [9.224, 4.283, 20.37], [9.189, 0.014, 24.38], [9.235, 5.675, 18.938], [2.017, 1.662, 20.726], [7.442, 4.681, 18.664], [9.302, 6.913, 20.675], [9.528, 8.237, 16.54], [3.943, 8.103, 22.373], [3.639, 6.666, 15.465], [9.186, 6.699, 22.86], [7.106, 2.042, 16.543], [9.772, 5.151, 16.737], [10.323, 1.98, 12.854], [0.852, 3.104, 15.105], [7.279, 0.757, 15.051], [7.446, 8.109, 16.816], [0.439, 7.164, 18.588], [5.728, 4.227, 20.441], [5.242, 2.145, 13.426], [4.897, 3.689, 14.649], [6.23, 7.059, 13.623], [3.92, 8.349, 16.712], [5.8, -0.076, 14.091], [5.232, 1.132, 16.925], [7.06, 1.92, 18.556], [2.708, 6.61, 13.76], [6.409, 3.778, 15.853], [3.92, 4.623, 18.706], [9.686, 5.99, 14.958], [0.731, 2.012, 18.505], [9.018, 2.372, 16.678], [6.922, 9.528, 18.198], [7.134, 8.993, 12.855], [7.87, 6.788, 15.104]]}, "run_times": ["melt and quench of 2 cells with the learned potential PET-MAD, 64 runs (168 atoms): 2,030 to 7,468 s each on 4 vCPUs (AMD EPYC, Intel Xeon).", "r²SCAN relaxation, 128 runs (168 atoms): 374 to 7,427 s each on 16 vCPUs (AMD EPYC, Intel Xeon).", "HSE06 single point, 3 runs (168 atoms): 549 to 1,929 s each on 16 vCPUs (AMD EPYC, Intel Xeon)."]}